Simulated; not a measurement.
{"formula": "Ag2HgSiS4", "space_group": "Pmn2_1", "property": "lattice thermal conductivity", "of": {"temperature_K": 600}, "method": {"name": "the phonons' Boltzmann equation with three-phonon, four-phonon and isotope scattering, and wave-like tunnelling between branches, on forces from r²SCAN", "program": "The DFT code, phono3py 4.13 and FourPhonon 1.3, with our own scripts for the force constants", "known_error": "In our tests near 300 K, some in PBEsol, crystals that were too anharmonic for this method or had imaginary modes came out at 0.3 to 4 times the measured value."}, "notes": ["The crystal is taken as perfectly ordered, and any mixing of its elements on one kind of site, as in a solid solution, would usually lower the conductivity, and greatly if their masses differ widely.", "Wavevectors q are in the reciprocal axes of the conventional cell.", "The values leave out spin–orbit coupling.", "The remaining notes are on the crystal's structure and ground state.", "r²SCAN puts Cu's and Ag's filled d levels too high, so such a compound's gap is typically 0.6 to 1.1 eV too narrow, and can close."], "caution": "Some of these results are doubtful; see the notes after them.", "values": {"conductivity_W_per_m_K": null}, "structure": {"cell": {"a": 7.665, "b": 7.04, "c": 6.636}, "sites": [["Ag", "4b", 0.2412, 0.1707, 0], ["Hg", "2a", 0, 0.3673, 0.4858], ["Si", "2a", 0, 0.6756, 0.9825], ["S", "2a", 0, 0.3913, 0.8726], ["S", "2a", 0, 0.6852, 0.3037], ["S", "4b", 0.2252, 0.827, 0.8778]], "relaxed_in": "r²SCAN", "starting_structure": "a guess, made by putting other elements into another crystal's structure, and relaxing or resizing it with learned potentials"}, "ground_state": {"method": "r²SCAN", "program": "dft", "energy_above_hull_meV_per_atom": 0, "magnetic_order": "none"}, "notes_on_the_results": {"notes": ["The conductivity isn't settled, since in displacements as large as thermal motion's at 600 K the cubic forces are 31.8% of the harmonic ones, and we trust force constants of the lattice at rest only up to 30%. The fitted force constants give no imaginary phonon.", "Its phonons' widths are on average 20.4% of their frequencies, counting none as over 100%, where we trust this perturbation theory only up to 8%. Without four-phonon scattering, whose calculated rates are unsure once they are so high, the mean width would be 11.9%. The solution itself came to 0.35 W/(m K), as a mean over directions. That and the figures below may be far off, and count as no values. In our tests, crystals that were too anharmonic mostly came out at 0.4 to 0.9 times their measured conductivities, but CuI at 4 times. The force constants were fitted to the forces in 86 randomly displaced supercells, with Born charges found by perturbation theory with r²SCAN.", "By direction, the solution came to 0.38 W/(m K) along a, 0.32 along b and 0.35 along c.", "The heat capacity is 1.80 MJ/(m³ K). In displacements as large as classical thermal motion's, the cubic forces are 32% of the harmonic ones. The strongest bonds set that figure, which says little of a loosely held atom. Over all the modes, most of which carry little heat, the phonons' widths are on average 20.4% of their frequencies, and would be 11.9% without four-phonon scattering. Four-phonon collisions make 42% of the scattering of those that carry the heat.", "Half of the heat is carried by phonons below 19 cm⁻¹, and nine tenths below 156, in a spectrum that reaches 533 and whose widest gap runs from 290 to 384. Half is carried by free paths of over 6.1 nm, in modes that hold 0.26% of the heat capacity. Half is carried by phonons that are faster than 1.3 km/s, and half by those that live longer than 3.9 ps. These medians follow whichever modes still carry the heat, so more scattering can raise them.", "By frequency, in steps of 50 cm⁻¹ from zero, the shares of the heat are 77, 10, 2, 5, 1 and 2%, with 4% above 300. By branch, counted from the lowest at each wavevector, the first 6 carry 25, 32, 2, 6, 1 and 1%, and the other 42 together 32%.", "These are the 8 modes with the largest shares of the heat on this mesh of 441 wavevectors, each with its number of equivalent wavevectors, its frequency, speed and lifetime, and their joint share: branch 2 at q = (1/7, 0, 0), ×2, 11 cm⁻¹, 1.7 km/s, 33 ps, 9.4%; branch 4 at q = (0, 1/7, 0), ×2, 24 cm⁻¹, 3.0 km/s, 3.9 ps, 3.9%; branch 1 at q = (1/7, 0, 1/9), ×4, 12 cm⁻¹, 1.4 km/s, 12 ps, 3.8%; branch 1 at q = (1/7, 0, 0), ×2, 9 cm⁻¹, 1.5 km/s, 16 ps, 3.8%; branch 1 at q = (0, 1/7, 0), ×2, 10 cm⁻¹, 1.3 km/s, 20 ps, 3.6%; branch 2 at q = (0, 1/7, 1/9), ×4, 15 cm⁻¹, 2.0 km/s, 5.4 ps, 3.5%; branch 2 at q = (1/7, 1/7, 0), ×4, 15 cm⁻¹, 1.3 km/s, 11 ps, 3.1%; branch 2 at q = (1/7, 0, 1/9), ×4, 16 cm⁻¹, 1.9 km/s, 5.6 ps, 3.1%. The modes nearest Γ also stand for the longer waves that the mesh misses, so their shares, and those of the lowest frequencies, depend on the mesh. The four-phonon rates are sampled at random, so the lifetime and share of a mode that is scattered mostly that way can be far off.", "It would be 29% higher without four-phonon scattering, the same with one isotope of each element, and the same by relaxation times, which treat every collision as resisting the flow. Tunnelling between modes gives 71% of it, or 0.25 W/(m K), which is left out of the shares of the heat above. Our own correction for the longest sound waves, which phono3py's mesh samples poorly, gives 6% of the conductivity. In grains of 100 nm, whose walls scatter every phonon, it is 0.34 W/(m K), or 97% as much. Of the heat in those grains, tunnelling aside, half is carried below 22 cm⁻¹ and nine tenths below 162, and the lowest three branches carry 55%. With the bulk crystal's tunnelling, the conductivity within such a grain is 0.36 W/(m K) along a, 0.31 along b and 0.35 along c. Tunnelling isn't calculated again for the mean values without four-phonon scattering, with one isotope of each element and in grains, but is held at 0.25 W/(m K).", "By the fitted force constants, the lowest optical mode at Γ is 23 cm⁻¹, moving the atoms mostly along a, with 50% of its kinetic energy on Hg and 42% on Ag; and the lowest mode of the waves that double the cell, at q = (0, 1/2, 0), is 19 cm⁻¹, moving the atoms mostly along a, with 84% of its kinetic energy on Hg. Under 40 cm⁻¹ the fit can be off by tens of cm⁻¹, and can hide a weak instability.", "At 600 K its phonons are strongly damped. Heat then also shifts their frequencies, which is left out, and can change the value by a third or more.", "A separate calculation of its harmonic spectrum, by frozen waves, found no imaginary mode at its own wavevectors."]}, "run_times": {"this_property": ["Drawing of randomly displaced supercells: 1 s on 4 vCPUs (AMD EPYC).", "r²SCAN single point, 90 runs: from 10 s (48 atoms, 6 k-points) to 62 s (80 atoms, 12 k-points) on 16 vCPUs (AMD EPYC), summing to 31 min.", "r²SCAN DFPT permittivity and Born charges with their ground state (16 atoms, 72 k-points, 294-point k-mesh for the density and further k-points of its own for the field's response): 2.4 min on 16 vCPUs (AMD EPYC).", "phono3py and FourPhonon, phonon Boltzmann transport with three-phonon scattering and randomly sampled four-phonon processes, after a fit of force constants to given forces (16 atoms, 441 three-phonon q-points): 2.7 min on 16 vCPUs (AMD EPYC).", "Together these used 9.6 vCPU-hours."]}}